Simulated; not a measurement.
{"formula": "Ho6Co2Al", "space_group": "Immm", "property": "surface energy and work function", "of": {"face": "(1 0 0)", "termination": "Ho, with Ho at 0.27 Å and Ho2Co2Al at 1.99 Å beneath it as cut"}, "method": {"name": "r²SCAN on a slab", "program": "our DFT code", "known_error": "In our r²SCAN tests on four faces of Fe and Ni, work functions were 0.25 to 1.0 eV too low, and Fe's mean surface energy matched measurement; other magnets' are untested."}, "notes": ["The slab was started in the crystal's magnetic order, and no other was tried at the face.", "The surface stress is rough: in our test on one face of a metal, it went from 0.8 to 1.9 N/m with the mesh and the thickness.", "The moments are sizes, for each element's outermost atoms, however deep those lie. Each is within a sphere whose radius is about 0.4 of its atom's shortest bond, so a change in that bond at the face changes the value by that alone.", "The cut breaks 25.7 Ho–Ho (3.49 to 3.59 Å), 8.6 Ho–Al (3.11 to 3.33 Å) and 4.3 Ho–Co (2.95 Å) bonds per nm², for the two new faces together.", "The slab is bare and stoichiometric. A learned potential (PET-OMat) chose its cut and starting positions, from which r²SCAN relaxed it. A reconstruction may have been missed, and no other thickness was tried.", "The remaining notes are on the crystal's structure and ground state.", "Ho is calculated as trivalent, with its 4f electrons held in the core, so their moment and levels are left out. Its PAW file is pslibrary's, regenerated with an added f projector that was set by agreement with VASP.", "r²SCAN puts the magnetic metals Cr, Fe and Co too low in energy beside many of their compounds, so one that has been made can seem unstable, most of all where that element is among its competing phases."], "caution": "The crystal's structure or ground state is in some doubt; see the notes after the results.", "values": {"surface_energy_J_per_m2": 1.23, "work_function_eV": 2.86, "tensile_surface_stress_averaged_over_directions_N_per_m": 0.0, "outer_atoms_move_out_from_slab_middle_A": {"Ho": -0.38}, "moment_within_spheres_of_topmost_atoms_μB": {"Co": {"least": 0.05, "greatest": 0.83}}, "their_moment_within_spheres_in_the_crystal_μB": {"Co": 0.71}}, "structure": {"cell": {"a": 9.165, "b": 9.508, "c": 9.811}, "sites": [["Ho", "8l", 0, 0.3017, 0.2381], ["Ho", "8m", 0.1878, 0, 0.1743], ["Ho", "8n", 0.2827, 0.3186, 0], ["Co", "4g", 0, 0.1694, 0], ["Co", "4i", 0, 0, 0.3871], ["Al", "2b", 0, 0.5, 0.5], ["Al", "2d", 0.5, 0, 0.5]], "relaxed_in": "r²SCAN", "starting_structure": "a calculated one from the Open Quantum Materials Database", "slab": {"atoms": 72, "thickness_A": 18.3, "surface_cell": {"a": 9.51, "b": 9.81, "gamma": 90.0}}}, "ground_state": {"method": "r²SCAN", "program": "our DFT code", "energy_above_hull_meV_per_atom": 7, "magnetic_order_without_4f_moments": "antiferromagnetic"}, "notes_on_the_results": {"notes": ["The remaining notes are on the crystal's structure and ground state.", "DFT often gives a metal weak moments, outside its 4f shells, that the real one lacks, so this one's may not be real."]}, "run_times": {"this_property": ["The learned potential PET-OMat, first guess at the structure, which DFT may not use (36 atoms): 10 s on 4 vCPUs (Intel Xeon).", "The learned potential PET-OMat, screening and relaxations of candidate slabs, 4 runs: from 73 s (at most 96 atoms, 1 face) to 5.2 min (at most 96 atoms, 7 faces) on 16 vCPUs (AMD EPYC), summing to 11 min.", "Our DFT code, r²SCAN relaxation in a fixed cell, 5 runs (72 atoms, spin-polarised, cell with vacuum): from 13 min (12 k-points, 5 steps) to 24 min (16 k-points, 9 steps) on 16 vCPUs (Intel Xeon), summing to 91 min.", "Our DFT code, r²SCAN single point, 8 runs (spin-polarised): from 5.3 min (36 atoms, 300 k-points) to 45 min (72 atoms, 24 k-points, cell with vacuum) on 16 vCPUs (Intel Xeon), summing to 2.9 h.", "Together these used 73 vCPU-hours.", "These runs were for 5 cuts of its faces together."]}}